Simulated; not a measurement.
{"formula": "V2O2(OH)3", "space_group": "Cm", "property": "electric field gradients and quadrupole couplings", "method": {"name": "r²SCAN+U+rVV10 (U = 1 eV on V)", "program": "dft", "known_error": "In our tests on 74 crystals, none a known magnet or with a U, 83 quadrupole couplings lay typically 10% from the measured ones, but small ones can be far off, and in four salts with nearly degenerate d orbitals Fe's Mössbauer splittings were mostly 1.6 to 3 times too large."}, "notes": ["The gradients are for atoms at rest. Vzz is the tensor's principal value of largest size. A coupling is the size of eQVzz/h, for the isotope's tabulated quadrupole moment Q (Stone, IAEA, INDC(NDS)-0833, 2021). A site's number counts its element's sites in the structure's order.", "The gradients are those of the magnetic state, whose order, uneven filling of the orbitals or slight distortion can give a site a gradient or an asymmetry that the structure's symmetry forbids. Where it makes a site's atoms differ, the largest is given. An NQR line leaves out the hyperfine field of that order, which would split it.", "Our tests had no ²H. Where water or a CH₃, NH₃ or NH₄ group turns, a measured coupling is an average, and can be far smaller.", "The remaining notes are on the crystal's structure and ground state.", "In our tests on oxides, the gap in r²SCAN with a U missed measured ones by 0.5 eV on average, and was about as often too wide as too narrow.", "r²SCAN+U+rVV10 can choose the wrong magnetic order, or give one to a crystal that really has none."], "caution": "The crystal's structure or ground state is in some doubt; see the notes after the results.", "structure": {"cell": {"a": 12.123, "b": 2.996, "c": 4.757, "beta": 99.38}, "sites": [["V", "2a", 0, 0, 0], ["V", "2a", 0.2746, 0, 0.8092], ["O", "2a", 0.1286, 0, 0.9129], ["O", "2a", 0.437, 0, 0.7314], ["O", "2a", 0.5245, 0, 0.2831], ["O", "2a", 0.7321, 0, 0.5197], ["O", "2a", 0.8333, 0, 0.051], ["H", "2a", 0.4635, 0, 0.5402], ["H", "2a", 0.6049, 0, 0.3817], ["H", "2a", 0.7744, 0, 0.3575]], "relaxed_in": "r²SCAN+U+rVV10 (U = 1 eV on V)", "starting_structure": "a calculated one from the Materials Project"}, "values": {"sites": {"V1": {"Vzz_1e21_V_per_m2": 0.89, "asymmetry": 0.14, "Vzz_axis": "along c", "isotope": "51V", "quadrupole_coupling_size_MHz": 1.12, "highest_NQR_line_MHz": 0.24}, "V2": {"Vzz_1e21_V_per_m2": -9.42, "asymmetry": 0.31, "Vzz_axis": "towards a neighbouring O", "isotope": "51V", "quadrupole_coupling_size_MHz": 11.8, "highest_NQR_line_MHz": 2.51}, "O1": {"Vzz_1e21_V_per_m2": -1.66, "asymmetry": 0.04, "isotope": "17O", "quadrupole_coupling_size_MHz": 1.03, "highest_NQR_line_MHz": 0.307}, "O2": {"Vzz_1e21_V_per_m2": 7.13, "asymmetry": 0.1, "isotope": "17O", "quadrupole_coupling_size_MHz": 4.41, "highest_NQR_line_MHz": 1.32}, "O3": {"Vzz_1e21_V_per_m2": 6.66, "asymmetry": 0.25, "isotope": "17O", "quadrupole_coupling_size_MHz": 4.12, "highest_NQR_line_MHz": 1.22}, "O4": {"Vzz_1e21_V_per_m2": 8.25, "asymmetry": 0.32, "isotope": "17O", "quadrupole_coupling_size_MHz": 5.11, "highest_NQR_line_MHz": 1.5}, "O5": {"Vzz_1e21_V_per_m2": -2.8, "asymmetry": 0.12, "isotope": "17O", "quadrupole_coupling_size_MHz": 1.73, "highest_NQR_line_MHz": 0.518}, "H1": {"Vzz_1e21_V_per_m2": 2.34, "asymmetry": 0.01, "isotope": "2H", "quadrupole_coupling_size_MHz": 0.162, "highest_NQR_line_MHz": 0.121}, "H2": {"Vzz_1e21_V_per_m2": 2.43, "asymmetry": 0.0, "isotope": "2H", "quadrupole_coupling_size_MHz": 0.168, "highest_NQR_line_MHz": 0.126}, "H3": {"Vzz_1e21_V_per_m2": 2.99, "asymmetry": 0.02, "isotope": "2H", "quadrupole_coupling_size_MHz": 0.207, "highest_NQR_line_MHz": 0.156}}}, "ground_state": {"method": "r²SCAN+U+rVV10", "program": "dft", "energy_above_hull_meV_per_atom": 6, "magnetic_order": "antiferromagnetic"}, "notes_on_the_results": {"notes": ["By Löwdin's projections, V1's d orbitals hold 3.23 electrons, and dxy + dx²−y² − (dxz + dyz)/2 − dz² is −0.10, with z along the axis of Vzz; V2's d orbitals hold 3.23 electrons, and dxy + dx²−y² − (dxz + dyz)/2 − dz² is −0.64, with z along the axis of Vzz. These counts move charge from anions to cations, so they compare only between sites with like neighbours, and to about 0.03 electron. A positive imbalance makes Vzz more positive, but uneven p orbitals, which aren't counted, often outweigh it.", "The remaining notes are on the crystal's structure and ground state.", "The electrons with a U may settle in several states, and this is the lowest that a search found in this cell."]}, "run_times": {"this_property": ["r²SCAN+U+rVV10 single point with electric field gradients (20 atoms, 245 k-points, spin-polarised): 19 s on 16 vCPUs (AMD EPYC).", "r²SCAN+U+rVV10 single point (20 atoms, 245 k-points, spin-polarised): 79 s on 16 vCPUs (Intel Xeon).", "Together these used 26 vCPU-minutes."]}}